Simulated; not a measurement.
{"formula": "CaCe2PN5", "space_group": "I4/mcm", "property": "electric field gradients and quadrupole couplings", "method": {"name": "r²SCAN", "program": "dft", "known_error": "In our tests on 74 crystals, 83 quadrupole couplings of various elements lay typically 10% from the measured ones, and within 25% four times in five, though small ones can be far off."}, "notes": ["The gradients are for atoms at rest. Vzz is the tensor's principal value of largest size. A coupling is the size of eQVzz/h, for the isotope's tabulated quadrupole moment Q (Stone, IAEA, INDC(NDS)-0833, 2021). A site's number counts its element's sites in the structure's order.", "Spin–orbit coupling is left out, which can move the gradients at and beside Ce. In our tests it moved some heavy elements' by next to nothing, and Bi's in Bi₂Se₃ by over half."], "caution": "Some of these results are doubtful; see the notes after them.", "values": {"sites": {"Ca": {"Vzz_1e21_V_per_m2": -2.2, "asymmetry": 0.0, "isotope": "43Ca", "quadrupole_coupling_size_MHz": 2.17, "highest_NQR_line_MHz": 0.465}, "Ce": {"Vzz_1e21_V_per_m2": null}, "P": {"Vzz_1e21_V_per_m2": -1.41, "asymmetry": 0.0}, "N1": {"Vzz_1e21_V_per_m2": 0.38, "asymmetry": 0.0, "Vzz_axis": "along c (towards a neighbouring Ca)", "isotope": "14N", "quadrupole_coupling_size_MHz": 0.186, "highest_NQR_line_MHz": 0.14}, "N2": {"Vzz_1e21_V_per_m2": -1.46, "asymmetry": 0.99, "isotope": "14N", "quadrupole_coupling_size_MHz": 0.723, "highest_NQR_line_MHz": 0.721}}}, "structure": {"cell": {"a": 6.657, "c": 10.567}, "sites": [["Ca", "4a", 0, 0, 0.25], ["Ce", "8h", 0.1864, 0.6864, 0], ["P", "4b", 0, 0.5, 0.25], ["N", "4c", 0, 0, 0], ["N", "16l", 0.1342, 0.6342, 0.3501]], "relaxed_in": "r²SCAN", "starting_structure": "a calculated one from the Alexandria database"}, "ground_state": {"method": "r²SCAN", "program": "dft", "energy_above_hull_meV_per_atom": 25, "magnetic_order": "none"}, "notes_on_the_results": {"notes": ["In 10²¹ V/m², Vzz comes out as +9.28 (asymmetry 0.96) at Ce. That isn't given as a value, since the f shell may be partly filled, and this calculation can't be relied on for which of its orbitals are filled.", "By Löwdin's projections, N1's p orbital along the axis of Vzz holds 1.39 electrons, and the two across it 1.32 each on average; N2's p orbital along the axis of Vzz holds 1.47 electrons, and the two across it 1.40 each on average. These counts move charge from anions to cations, so they compare only between sites with like neighbours, and to about 0.03 electron. In our tests an imbalance of under 0.2 electron followed the gradient poorly.", "Where the asymmetry is near 1, Vzz's sign and axis say little.", "The remaining notes are on the crystal's structure and ground state.", "At its size, the gap in r²SCAN is typically 20 to 40% too narrow, by our tests, and can be under half the real one."]}, "run_times": {"this_property": ["r²SCAN single point with electric field gradients (18 atoms, 200 k-points): 30 s on 4 vCPUs (AMD EPYC).", "r²SCAN single point (18 atoms, 200 k-points): 49 s on 4 vCPUs (Intel Xeon).", "Together these used 5.3 vCPU-minutes."]}}